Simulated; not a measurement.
{"formula": "SrAgScF6", "space_group": "P-31c", "property": "relaxed structure and formation energy", "method": {"name": "r²SCAN", "program": "dft", "known_error": "On oxides and halides in our tests, it missed measured formation enthalpies by 0.07 eV per atom and volumes by 1% on average. Its competing phases and elements may have used any of our builds. Put on one zero, their energies agreed within 0.13 meV per atom in nine of ten, but about one magnetic run in fifty ended in another state."}, "notes": ["A learned potential took the relaxation's first steps, and DFT finished it. No distortion of lower symmetry was looked for, except any that an order of spins or orbitals brings, so the crystal may be unstable against one.", "The hull is built from a list of measured and predicted phases of these elements, in the same method. Most of those were relaxed by a learned potential and then loosely by DFT, which in a few left the potential's cell as it was.", "In our tests the cohesive energies of 22 transition metals missed by 0.4 eV per atom on average, and a compound carries its elements' errors in proportion.", "Our list of phases has no other structure of this formula, so none was compared.", "r²SCAN puts Cu's and Ag's filled d levels too high, so such a compound's gap is typically 1 to 2 eV too narrow, and can close."], "structure": {"cell": {"a": 5.817, "c": 10.055}, "sites": [["Ag", "2c", "1/3", "2/3", 0.25], ["Sr", "2b", 0, 0, 0], ["Sc", "2d", "2/3", "1/3", 0.25], ["F", "12i", 0.0562, 0.3716, 0.6358]], "relaxed_in": "r²SCAN", "before_relaxation": {"source": "a calculated one from the Alexandria database", "space_group": "P-31c", "cell": {"a": 5.88, "c": 10.242}, "sites": [["Ag", "2c", "1/3", "2/3", 0.25], ["Sr", "2b", 0, 0, 0], ["Sc", "2d", "2/3", "1/3", 0.25], ["F", "12i", 0.0585, 0.371, 0.6361]]}}, "values": {"formation_energy_eV_per_atom": -3.524, "energy_above_hull_meV_per_atom": 60, "cohesive_energy_eV_per_atom": 5.08, "band_gap_eV": 3.71, "gap_is_direct": true, "least_direct_gap_eV": 3.71, "density_g_per_cm3": 4.0, "volume_Å3_per_atom": 16.37, "magnetic_order": "none", "dimensions_of_bonding": 3, "is_polar": false, "nearest_neighbours_Å": {"Sc–F": 2.02, "Sr–F": 2.44, "Ag–F": 2.45}, "neighbours": {"Ag": "6 F at 2.45 Å [AgF₆ octahedron, angles 73 to 100°]", "Sr": "6 F at 2.44 Å [SrF₆ octahedron]", "Sc": "6 F at 2.02 Å [ScF₆ octahedron, angles 85 to 93°]", "F": "1 Sc at 2.02 Å, 1 Sr at 2.44 Å and 1 Ag at 2.45 Å"}, "shortest_distances_of_other_pairs_Å": {"Ag–Sc": 3.36}, "lowest_mixture_of_other_formulas": [{"formula": "Sr2ScF7", "space_group": "P2_1/c", "share_of_atoms": 0.556, "formation_energy_eV_per_atom": -4.275, "structure_is_from": "the Materials Project"}, {"formula": "Ag2ScF5", "space_group": "Pnma", "share_of_atoms": 0.444, "formation_energy_eV_per_atom": -2.72, "structure_is_by_analogy": true}], "energy_above_that_mixture_meV_per_atom": 60}, "notes_on_the_results": {"notes": ["Through its 6 F, Ag shares edges with 3 Sc, and corners with 6 Sr. Through its 6 F, Sr shares corners with 6 Ag and 6 Sc. Through its 6 F, Sc shares edges with 3 Ag, and corners with 6 Sr.", "The formation energy is relative to fcc Ag, fcc Sr (ferromagnetic in r²SCAN, unlike the real metal; the moments lower that metal by about 8 meV per Sr atom), hcp Sc (ferromagnetic in r²SCAN, unlike the real metal; the moments lower that metal by about 40 meV per Sc atom) and F₂ molecules.", "No moments survive from a start with parallel spins.", "The band gap is direct, at Γ."]}, "run_times": {"relaxation_and_ground_state": ["The learned potential PET-MAD, first guess at the structure, which DFT may not use (18 atoms): 14 s on 4 vCPUs (AMD EPYC).", "r²SCAN single point, 2 runs (18 atoms): 16 s (48 k-points, spin-polarised) and 19 s (196 k-points) on 4 vCPUs (AMD EPYC).", "r²SCAN relaxation (18 atoms, 48 k-points, 5 steps): 17 s on 4 vCPUs (AMD EPYC).", "r²SCAN single point with band energies (18 atoms, 48 k-points, bands at 38 k-points): 8 s on 16 vCPUs (AMD EPYC).", "r²SCAN single point with band energies (18 atoms, 48 k-points, bands at 3 k-points): 10 s on 4 vCPUs (AMD EPYC).", "Together these used 7.2 vCPU-minutes."]}}